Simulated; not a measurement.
{"formula": "AgCuAl2O4", "space_group": "P-6m2", "property": "refractive index and optical absorption", "method": {"name": "r²SCAN by independent particles, moved to HSE06's gap, without excitons, local fields, phonons or spin–orbit coupling", "program": "dft", "known_error": "In our tests on 54 crystals with direct gaps over 1.2 eV, it missed the refractive index measured below the gap by 3% on average, while Abbe numbers were about a quarter too high, and absorption near the edge was often only half the measured."}, "notes": ["The onsets share the error of HSE06's gap. In our tests on 80 compounds of Cu or Ag, HSE06 missed the measured gap by 0.35 eV on average, and was usually too narrow.", "The remaining notes are on the crystal's structure and ground state.", "r²SCAN binds monovalent Cu in oxides too weakly against divalent Cu and the metal, by about 0.1 eV for each Cu atom in our test against measurement. So it makes Cu₂O unstable against CuO and Cu, though the real one is stable.", "r²SCAN puts Cu's and Ag's filled d levels too high, so such a compound's gap is typically 0.8 to 1.5 eV too narrow, and can close."], "caution": "Some of these results are doubtful; see the notes after them.", "structure": {"cell": {"a": 2.864, "c": 11.775}, "sites": [["Ag", "1a", 0, 0, 0], ["Cu", "1d", "1/3", "2/3", 0.5], ["Al", "2i", "2/3", "1/3", 0.2606], ["O", "2g", 0, 0, 0.1794], ["O", "2h", "1/3", "2/3", 0.3421]], "relaxed_in": "r²SCAN", "starting_structure": "a calculated one from the Open Quantum Materials Database"}, "values": {"refractive_index_at_long_wavelengths": 2.17, "electronic_permittivity": 4.69, "refractive_index_at_589_nm": 2.26, "refractive_index_at_589_nm_by_polarisation": {"across c": 2.33, "along c": 2.12}, "birefringence_at_long_wavelengths": 0.163, "birefringence_at_589_nm": 0.213, "abbe_number": null, "onset_of_direct_absorption_at_1_per_μm_eV": 3.56, "onset_above_band_gap_eV": 1.22, "onset_of_direct_absorption_at_10_per_μm_eV": 4.22, "direct_absorption_at_589_nm_per_μm": 0, "efficiency_of_an_ideal_solar_cell_0.5_μm_thick_by_direct_absorption_percent": 0.7}, "ground_state": {"method": "r²SCAN", "program": "dft", "energy_above_hull_meV_per_atom": 26, "magnetic_order": "none"}, "notes_on_the_results": {"notes": ["Every transition is moved up by 1.13 eV, which makes the least direct gap 3.39 eV, as in HSE06. The band gap in HSE06 is 2.34 eV, and without phonons nothing is absorbed between the two.", "The transition across r²SCAN's least direct gap, at Γ, is forbidden or nearly so: its Kane energy 2|p|²/m is under 0.01 eV. The first transition at that point whose mean Kane energy is 1 eV or more lies 1.80 eV higher.", "The polarisations' onsets lie close together: their spread, from where one reaches 1 per μm to where all do, is 0.04 eV.", "Up to 10 eV, the mean ε₂, smoothed, has peaks of 8.0 at 5.5 eV and 4.8 at 6.7 eV.", "The mean index rises by 0.0783 from 656 to 486 nm, for an Abbe number of 16.1, which doesn't count, since the crystal absorbs at or near those wavelengths.", "Sunlight (AM1.5G) offers 8.3 mA/cm² above the band gap of 2.34 eV, of which a film 500 nm thick on a mirror, with no reflection at its front, absorbs 0.4. With only the radiative loss of a perfect absorber with that gap, a film's efficiency would be 0.7%. That counts only direct absorption. With so indirect a gap a real film also absorbs with a phonon's help, as silicon does, and could be far more efficient."]}, "run_times": {"this_property": ["HSE06 single point with band energies (8 atoms, 300 k-points, bands at 4 k-points): 80 s on 16 vCPUs (AMD EPYC).", "r²SCAN single point with independent-particle optics, 2 runs (8 atoms, 300 k-points): 5 s (1 k-point for the optics, 12 empty bands) and 75 s (21 empty bands) on 4 vCPUs (AMD EPYC).", "Together these used 27 vCPU-minutes."]}}